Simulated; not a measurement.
{"series": "N on Sb's site in AlSb, at each charge, as a scatterer of heat", "what_changes": "the charge", "about": "These values are gathered from the members' own records, and the series may have further members that aren't given here. A pair of members is compared in the methods that have both. The methods disagree on it if two put it in opposite orders, each by more than any stated margin, and it's otherwise too close to tell if one is within that margin. Signs are counted likewise. A percentage is null where the mean size is within the margin. Agreement between methods doesn't show that they're right.", "quantities": [{"quantity": "the thermal resistivity that 1e20 defects per cm³ add at 300 K, in m K/kW", "methods_and_checks": ["Each value is from VASP's force constants in that method, our T-matrix for one defect, and phono3py's Boltzmann equation, with our own sum over the three lowest branches. HSE06 and PBEsol take part of their force constants from r²SCAN, so the three aren't independent. Scattering by free carriers is left out, and for dopants that give them the measured added resistivity is typically four times r²SCAN's. For other impurities r²SCAN's is typically off by a factor of 1.6, either way. Both missed our pass mark of 1.5. Defects nearly always lower the conductivity, so the tally of signs says little here."]}, {"quantity": "the fall in the conductivity, as a mean over directions, at 300 K with 1e20 defects per cm³, in per cent", "methods_and_checks": ["Each value is from VASP's force constants in that method, our T-matrix for one defect, and phono3py's Boltzmann equation, with our own sum over the three lowest branches. HSE06 and PBEsol take part of their force constants from r²SCAN, so the three aren't independent. Scattering by free carriers is left out, and for dopants that give them the measured added resistivity is typically four times r²SCAN's. For other impurities r²SCAN's is typically off by a factor of 1.6, either way. Both missed our pass mark of 1.5. Defects nearly always lower the conductivity, so the tally of signs says little here."]}, {"quantity": "the guest's mean stiffness against being moved alone, as a change in per cent from that of the atom that it replaces", "methods_and_checks": ["Each value is from VASP's force constants in that method, our T-matrix for one defect, and phono3py's Boltzmann equation, with our own sum over the three lowest branches. HSE06 and PBEsol take part of their force constants from r²SCAN, so the three aren't independent. Scattering by free carriers is left out, and for dopants that give them the measured added resistivity is typically four times r²SCAN's. For other impurities r²SCAN's is typically off by a factor of 1.6, either way. Both missed our pass mark of 1.5."]}]}